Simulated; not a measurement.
{"formula": "Lu4Hf3O12", "space_group": "P-1", "property": "Seebeck coefficient against doping and temperature", "of": {"carriers": "electrons"}, "method": {"name": "Boltzmann equation at a constant relaxation time, on HSE06's bands with spin–orbit coupling, as our own script fitted them to its levels and r²SCAN's", "program": "The DFT code and BoltzTraP2 26.3.1", "known_error": "In our only tests with gaps over 1 eV in r²SCAN, on three oxides and TiCoSb, whose gaps reach 2.2 eV, it fell short of all 14 measured coefficients, typically by a third."}, "notes": ["BoltzTraP2 interpolated the bands from 254 k-points that symmetry leaves distinct, and misses further points near the edges by about 1 meV.", "Each mass is that of one parabolic band with as many electrons and the same conductivity or Seebeck coefficient.", "The values without an axis are for grains of all orientations side by side. In so low a symmetry the axes are the conductivity's principal ones, which are found anew at each doping and temperature.", "While one sign of carrier conducts, the coefficient depends on how the relaxation time changes with energy, and not on its length. The second set of values has scattering in proportion to the density of states, which in doped crystals missed measurements by more, nearly always falling short, and sometimes had the wrong sign.", "The highest power factor is sought among the dopings of 10¹⁷ to 10²¹ per cm³ that give the coefficient the carriers' own sign, and leave the Fermi level within 0.5 eV of the gap.", "Doping only moves the Fermi level in the static crystal's bands, which is crude at 10²¹ per cm³. Phonon drag and polarons are left out, and whether the crystal can be so doped or so heated isn't calculated.", "The remaining notes are on the crystal's structure and ground state.", "The gap in r²SCAN is typically 20 to 30% too narrow, by our tests.", "With spin–orbit coupling a gap in r²SCAN is usually too narrow, so it needn't be nearer the real one than the gap without."], "caution": "Some of these results are doubtful; see the notes after them.", "values": {"net_doping_per_cm3": [1e+18, 1e+19, 1e+20, 1e+21], "seebeck_coefficient_microvolt_per_K": {"300 K": [-480, -289, -148, -58], "600 K": [-628, -431, -248, -97], "900 K": [-694, -496, -302, -125]}, "seebeck_coefficient_with_scattering_by_density_of_states_microvolt_per_K": {"300 K": [-389, -197, -36, -11], "600 K": [-509, -312, -130, -25], "900 K": [-586, -389, -197, -48]}, "seebeck_coefficient_by_axis_microvolt_per_K": {"best conducting": {"300 K": [-483, -292, -148, -60], "600 K": [-626, -430, -250, -103], "900 K": [-702, -504, -310, -130]}, "second": {"300 K": [-493, -303, -161, -44], "600 K": [-635, -438, -247, -75], "900 K": [-680, -482, -286, -102]}, "third": {"300 K": [-440, -247, -96, -110], "600 K": [-605, -410, -240, -150], "900 K": [-713, -516, -328, -173]}}, "conductivity_over_relaxation_time_1e18_per_ohm_m_s": {"300 K": [0.035, 0.34, 2.8, 17], "600 K": [0.023, 0.23, 2.1, 15], "900 K": [0.017, 0.17, 1.6, 12]}, "conductivity_over_relaxation_time_by_axis_1e18_per_ohm_m_s": {"best conducting": {"300 K": [0.048, 0.47, 4.0, 25], "600 K": [0.032, 0.32, 3.0, 22], "900 K": [0.024, 0.24, 2.3, 18]}, "second": {"300 K": [0.039, 0.38, 3.4, 21], "600 K": [0.029, 0.29, 2.7, 17], "900 K": [0.021, 0.2, 1.9, 13]}, "third": {"300 K": [0.017, 0.16, 0.92, 4.4], "600 K": [0.008, 0.078, 0.66, 4.9], "900 K": [0.0058, 0.058, 0.55, 4.7]}}, "fermi_level_above_the_conduction_band_bottom_eV": {"300 K": [-0.08, -0.01, 0.07, 0.21], "600 K": [-0.23, -0.11, 0.01, 0.19], "900 K": [-0.43, -0.25, -0.07, 0.15]}, "conductivity_mass_in_electron_masses": {"300 K": [0.81, 0.83, 1.0, 1.7], "600 K": [1.2, 1.2, 1.3, 1.9], "900 K": [1.7, 1.7, 1.8, 2.3]}, "seebeck_mass_in_electron_masses": {"300 K": [0.9, 0.93, 1.3, 2.0], "600 K": [1.4, 1.4, 1.5, 1.7], "900 K": [1.6, 1.6, 1.6, 1.6]}, "highest_power_factor_over_relaxation_time_1e10_W_per_m_K2_s": {"300 K": 7.2, "600 K": 17, "900 K": 22}, "doping_at_that_power_factor_per_cm3": {"300 K": 3e+20, "600 K": 4e+20, "900 K": 5e+20}, "seebeck_coefficient_at_that_power_factor_microvolt_per_K": {"300 K": -103, "600 K": -152, "900 K": -176}, "gap_of_these_bands_eV": 6.17}, "structure": {"cell": {"a": 6.237, "b": 6.259, "c": 6.438, "alpha": 99.86, "beta": 98.75, "gamma": 99.48}, "sites": [["Lu", "2i", 0.3063, 0.1349, 0.6112], ["Lu", "2i", 0.3882, 0.6986, 0.8662], ["Hf", "1a", 0, 0, 0], ["Hf", "2i", 0.1509, 0.6039, 0.3291], ["O", "2i", 0.0284, 0.6771, 0.8864], ["O", "2i", 0.0822, 0.9185, 0.3075], ["O", "2i", 0.1721, 0.4267, 0.5736], ["O", "2i", 0.3157, 0.0699, 0.941], ["O", "2i", 0.4142, 0.5812, 0.1787], ["O", "2i", 0.4149, 0.8116, 0.5681]], "relaxed_in": "r²SCAN", "starting_structure": "a guess, made by putting other elements into another crystal's structure, and relaxing or resizing it with learned potentials"}, "ground_state": {"method": "r²SCAN", "program": "dft", "energy_above_hull_meV_per_atom": 0, "magnetic_order": "none"}, "notes_on_the_results": {"notes": ["The bands are r²SCAN's, corrected by a fit to HSE06's own levels at 64 k-points. Near the edges the fit misses a point that is left out of it by about 27 meV, on average.", "The bands have a gap of 6.17 eV, against a gap of 4.89 eV in r²SCAN with spin–orbit coupling.", "Within 0.3 eV of their bottom, the conduction bands have minima at Γ (one valley) and at the zone-boundary point k = (0.5, −0.5, 0.5) (one valley, 0.17 eV higher). Here k is in the reciprocal axes of the conventional cell. Near the valence band's top the fit misses one of HSE06's own levels by 95 meV. Valleys with a barrier of under 15 meV between them count as one."]}, "run_times": {"this_property": ["r²SCAN+SOC single point with band energies, 9 runs (19 atoms, 48 k-points): from 23 s (bands at 7 k-points) to 46 s (bands at 45 k-points) on 16 vCPUs (AMD EPYC), summing to 5.9 min.", "Gaussian-process model of a hybrid's correction to the bands, 5 runs: 1 to 5 s each on 4 vCPUs (AMD EPYC), summing to 15 s.", "HSE06+SOC single point with band energies, 9 runs (19 atoms, 18 k-points, bands at 6 k-points, light settings): 81 to 89 s each on 32 vCPUs (AMD EPYC), summing to 13 min.", "BoltzTraP2, band interpolation and Boltzmann transport (19 atoms, 19 bands, 254 irreducible k-points): 13 s on 4 vCPUs (AMD EPYC).", "BoltzTraP2, band interpolation and search for valleys (19 atoms, 19 bands, 254 irreducible k-points): 5 s on 4 vCPUs (AMD EPYC).", "Together these used 8.4 vCPU-hours."]}}